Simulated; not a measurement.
{"formula": "K4BaP2S8", "space_group": "Ibam", "property": "spin–orbit splittings at the band edges", "method": {"name": "r²SCAN with spin–orbit coupling", "program": "dft", "known_error": "In our tests on 11 semiconductors with no atom heavier than tellurium, r²SCAN's split-off energies were typically 5% under the measured ones (in Carrier and Wei, arXiv:cond-mat/0403409), while its gaps are usually too narrow, and its spin splittings have had only one test against measurement (Sakano et al., arXiv:1205.3005)."}, "notes": ["The bands, and so the gap, were made self-consistent with spin–orbit coupling, with no atom moved.", "The crystal has an inversion, which with time reversal keeps every level twofold, so no band's spins are split.", "Coordinates of k are in the reciprocal axes of the conventional cell.", "The remaining notes are on the crystal's structure and ground state.", "The gap in r²SCAN+rVV10 is typically 20 to 30% too narrow, by our tests."], "values": {"r²SCAN_gap_without_the_coupling_eV": 3.25, "r²SCAN_gap_with_the_coupling_eV": 3.25, "valence_top_at": "zone-boundary point k = (0, 1, 0)", "conduction_bottom_at": "Γ", "valence_spin_splitting_meV": 0, "valence_spin_splitting_coefficient_α_eV_Å": 0, "conduction_spin_splitting_meV": 0, "conduction_spin_splitting_coefficient_α_eV_Å": 0}, "structure": {"cell": {"a": 8.84, "b": 18.279, "c": 9.812}, "sites": [["K", "8g", 0, 0.2469, 0.25], ["K", "8j", 0.1291, 0.4188, 0], ["Ba", "4a", 0, 0, 0.25], ["P", "8j", 0.2131, 0.1319, 0], ["S", "8j", 0.0164, 0.8883, 0], ["S", "8j", 0.2512, 0.2412, 0], ["S", "16k", 0.1909, 0.416, 0.3325]], "relaxed_in": "r²SCAN+rVV10", "starting_structure": "a guess, made by putting other elements into another crystal's structure, and relaxing or resizing it with learned potentials"}, "ground_state": {"method": "r²SCAN+rVV10", "program": "dft", "energy_above_hull_meV_per_atom": 0, "magnetic_order": "none"}, "notes_on_the_results": {"notes": ["Without the coupling, neither edge is a threefold level that lies clear of the other bands, so no split-off energy is given."]}, "run_times": {"this_property": ["r²SCAN single point (30 atoms, 16 k-points): 27 s on 4 vCPUs (Intel Xeon).", "r²SCAN single point (30 atoms, 48 k-points): 13 s on 16 vCPUs (Intel Xeon).", "r²SCAN single point with band energies, 2 runs (30 atoms, 16 k-points): 17 s (bands at 27 k-points) and 65 s (bands at 46 k-points) on 16 vCPUs (Intel Xeon).", "r²SCAN+SOC single point with band energies (30 atoms, 16 k-points, with a search for the band edges over many further k-points): 44 s on 16 vCPUs (Intel Xeon).", "Together these used 39 vCPU-minutes."]}}